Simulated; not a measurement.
{"formula": "Sc4MgIr2Zn", "space_group": "R-3m", "property": "electric field gradients and quadrupole couplings", "method": {"name": "r²SCAN", "program": "dft", "known_error": "These runs use's own PAW data, which differ from the ground state's."}, "notes": ["The gradients are for atoms at rest. Vzz is the tensor's principal value of largest size. A coupling is the size of eQVzz/h, for the isotope's tabulated quadrupole moment Q (Stone, IAEA, INDC(NDS)-0833, 2021). A site's number counts its element's sites in the structure's order.", "Spin–orbit coupling is left out, which can move the gradients at and beside Ir. In our tests it moved some heavy elements' by next to nothing, and Bi's in Bi₂Se₃ by over half."], "caution": "Some of these results are doubtful; see the notes after them.", "structure": {"cell": {"a": 4.656, "c": 22.918}, "sites": [["Sc", "6c", 0, 0, 0.1276], ["Sc", "6c", 0, 0, 0.3779], ["Mg", "3a", 0, 0, 0], ["Ir", "6c", 0, 0, 0.252], ["Zn", "3b", 0, 0, 0.5]], "relaxed_in": "r²SCAN", "starting_structure": "a calculated one from the Alexandria database"}, "values": {"sites": {"Sc1": {"Vzz_1e21_V_per_m2": 0.17, "asymmetry": 0.0, "isotope": "45Sc", "quadrupole_coupling_size_MHz": 0.879, "highest_NQR_line_MHz": 0.188}, "Sc2": {"Vzz_1e21_V_per_m2": -0.32, "asymmetry": 0.0, "isotope": "45Sc", "quadrupole_coupling_size_MHz": 1.7, "highest_NQR_line_MHz": 0.364}, "Mg": {"Vzz_1e21_V_per_m2": -0.25, "asymmetry": 0.0, "isotope": "25Mg", "quadrupole_coupling_size_MHz": 1.19, "highest_NQR_line_MHz": 0.358}, "Ir": {"Vzz_1e21_V_per_m2": -1.78, "asymmetry": 0.0, "Vzz_axis": "along c (towards a neighbouring Sc)", "isotope": "191Ir", "quadrupole_coupling_size_MHz": 35.1, "highest_NQR_line_MHz": 17.6}, "Zn": {"Vzz_1e21_V_per_m2": 0.54, "asymmetry": 0.0, "isotope": "67Zn", "quadrupole_coupling_size_MHz": 1.6, "highest_NQR_line_MHz": 0.479}}}, "ground_state": {"method": "r²SCAN", "program": "dft", "energy_above_hull_meV_per_atom": 27, "magnetic_order": "none"}, "notes_on_the_results": {"notes": ["By Löwdin's projections in the DFT code, Ir's d orbitals hold 8.18 electrons, and dxy + dx²−y² − (dxz + dyz)/2 − dz² is 0.00, with z along the axis of Vzz. These counts move charge from anions to cations, so they compare only between sites with like neighbours, and to about 0.03 electron. A positive imbalance makes Vzz more positive, but uneven p orbitals, which aren't counted, often outweigh it.", "The gradient at Ir is less sure than the known error says.", "At Sc1, Sc2, Mg and Zn, a coarser mesh of k-points may change the gradient by up to a quarter, or by 0.04 × 10²¹ V/m² where it is small."]}, "run_times": {"this_property": ["r²SCAN single point with electric field gradients (8 atoms, 2,916 k-points): 56 s on 4 vCPUs (Intel Xeon).", "r²SCAN single point with electric field gradients on a coarser k-mesh as a check (8 atoms, 1,372 k-points): 48 s on 4 vCPUs (Intel Xeon).", "r²SCAN single point (8 atoms, 784 k-points): 25 s on 4 vCPUs (AMD EPYC).", "Together these used 8.6 vCPU-minutes."]}}